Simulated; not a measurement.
{"formula": "BaTa2V2O11", "space_group": "R-3m", "property": "surface energy and band edges", "of": {"face": "(0 0 0 1)", "termination": "half a plane of Ba, with O at 0.20 Å beneath it as cut"}, "method": {"name": "r²SCAN on a slab, with HSE06 for the band edges that are marked so", "program": "dft", "known_error": "In our tests on ten faces, ionisation energies were on average 0.4 eV off in HSE06 and 0.8 in r²SCAN, and up to 1.1 and 1.7 too low (MgO), and seven faces' affinities 0.3 and 0.4 eV off on average, and up to 0.9 and 1.2; the surface energy is untested."}, "notes": ["The band edges are the crystal's own, and leave out the face's states in the gap.", "The cut leaves half of one plane on each side, and a face that ends in a whole plane can have very different values.", "The cut breaks 22.5 Ba–O (2.82 to 3.21 Å) bonds per nm², for the two new faces together.", "The slab is bare and stoichiometric. A learned potential (PET-OMat) chose its cut and starting positions, from which r²SCAN relaxed it, with its middle held. A reconstruction may have been missed.", "The remaining notes are on the crystal's structure and ground state.", "In our tests on thirteen oxides of pentavalent V, the gap in r²SCAN was from 13% narrower than the measured one to 30% wider, and more often wider.", "With spin–orbit coupling a gap in r²SCAN is usually too narrow, so it needn't be nearer the real one than the gap without."], "structure": {"cell": {"a": 5.552, "c": 28.278}, "sites": [["Ba", "3a", 0, 0, 0], ["Ta", "6c", 0, 0, 0.1307], ["V", "6c", 0, 0, 0.3984], ["O", "6c", 0, 0, 0.3404], ["O", "9d", 0.5, 0, 0.5], ["O", "18h", 0.1614, 0.8386, 0.0832]], "relaxed_in": "r²SCAN", "starting_structure": "a calculated one, made by putting other elements into a structure from the Materials Project or the Crystallography Open Database and relaxing it with the learned potential PET-OMat", "slab": {"atoms": 96, "thickness_A": 28.3, "surface_cell": {"a": 5.55, "b": 9.62, "gamma": 90.0}}}, "values": {"surface_energy_J_per_m2": 0.56, "ionisation_energy_eV": 5.64, "electron_affinity_eV": 2.57, "ionisation_energy_hse06_eV": 6.33, "electron_affinity_hse06_eV": 2.22, "gap_at_face_eV": 2.97, "empty_surface_states_below_conduction_bottom_eV": 0.1, "tensile_surface_stress_averaged_over_directions_N_per_m": 0.2, "outer_atoms_move_out_from_slab_middle_A": {"Ba": -0.31}}, "ground_state": {"method": "r²SCAN", "program": "dft", "energy_above_hull_meV_per_atom": 0, "magnetic_order": "none"}, "notes_on_the_results": {"notes": ["The values leave out spin–orbit coupling, which takes the crystal's gap from 3.07 to 2.97 eV, and can move both band edges."]}, "run_times": {"this_property": ["The learned potential PET-OMat, first guess at the structure, which DFT may not use (16 atoms): 7 s on 4 vCPUs (Intel Xeon).", "The learned potential PET-OMat, screening and relaxations of candidate slabs, 3 runs (at most 128 atoms): from 6.5 min (1 face) to 20 min (13 faces) on 16 vCPUs (AMD EPYC), summing to 34 min.", "r²SCAN relaxation in a fixed cell, 5 runs (6 k-points, cell with vacuum): from 33 s (64 atoms, 8 steps) to 66 s (80 atoms, 10 steps) on 16 vCPUs (AMD EPYC), summing to 3.7 min.", "r²SCAN single point, 8 runs: from 13 s (32 atoms, 36 k-points) to 44 s (80 atoms, 8 k-points, cell with vacuum) on 16 vCPUs (AMD EPYC), summing to 3.3 min.", "r²SCAN single point, 2 runs (16 atoms): 20 s (72 k-points) and 22 s (56 k-points) on 4 vCPUs.", "r²SCAN single point with band energies, 2 runs (bands at 18 k-points, cell with vacuum): 67 s (80 atoms, 8 k-points) and 69 s (96 atoms, 12 k-points) on 16 vCPUs (AMD EPYC).", "r²SCAN single point with band energies, 2 runs (16 atoms, bands at 1 k-point): 7 s (25 k-points) and 8 s (32 k-points) on 4 vCPUs (AMD EPYC).", "HSE06 single point with band energies (16 atoms, 25 k-points, bands at 2 k-points): 16 s on 16 vCPUs (AMD EPYC).", "HSE06 single point, 2 runs (6 k-points, cell with vacuum): 1.7 min (48 atoms) and 2.0 min (64 atoms) on 16 vCPUs (AMD EPYC).", "Together these used 13 vCPU-hours.", "These runs were for 3 cuts of its faces together."]}}